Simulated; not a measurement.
{"formula": "La3Ni13B2", "space_group": "P6/mmm", "property": "relaxed structure and formation energy", "method": {"name": "r²SCAN", "program": "dft", "known_error": "On magnetic metals in our tests, it missed measured formation enthalpies by 0.08 eV per atom and volumes by 2% on average. Its competing phases and elements may have used one too. Put on one zero, their energies agreed within 0.13 meV per atom in nine of ten, but about one magnetic run in fifty ended in another state."}, "notes": ["A learned potential took the relaxation's first steps, and DFT finished it. No distortion of lower symmetry was looked for, except any that an order of spins or orbitals brings, so the crystal may be unstable against one.", "The hull is built from a list of measured and predicted phases of these elements, in the same method. Most of those were relaxed by a learned potential and then loosely by DFT, which in a few left the potential's cell as it was.", "In our tests the cohesive energies of 22 transition metals missed by 0.4 eV per atom on average, and a compound carries its elements' errors in proportion.", "The states at the Fermi level are averaged over about 0.1 eV.", "A label such as La1 counts that element's sites, in the structure's order.", "The formation energy is relative to double hcp La, ferromagnetic fcc Ni and α-rhombohedral B.", "Our list of phases has no other structure of this formula, so none was compared."], "caution": "Some of these results are doubtful; see the notes after them.", "values": {"formation_energy_eV_per_atom": -0.329, "energy_above_hull_meV_per_atom": 5, "cohesive_energy_eV_per_atom": 5.03, "band_gap_eV": 0.0, "states_at_fermi_level_per_eV_per_atom": 0.47, "unenhanced_sommerfeld_coefficient_mJ_per_K2_per_mol_of_atoms": 1.11, "density_g_per_cm3": 8.36, "volume_Å3_per_atom": 13.26, "magnetic_order": "antiferromagnetic", "kind_of_order_is_decided_in_this_method": false, "net_moment_μB_per_formula_unit": 0.0, "dimensions_of_bonding": 3, "is_polar": false, "nearest_neighbours_Å": {"Ni–B": 2.04, "Ni–Ni": 2.44, "La–Ni": 2.9}, "neighbours": {"La1": "12 Ni at 2.90 Å, 6 B at 2.91 Å and 2 La at 3.56 Å", "La2": "18 Ni (6 at 2.91, 6 at 3.14 and 6 at 3.30 Å) and 2 La at 3.56 and 3.74 Å", "Ni1": "8 Ni (4 at 2.44 and 4 at 2.52 Å) and 4 La at 3.14 Å [icosahedron]", "Ni2": "9 Ni (3 at 2.44, 3 at 2.50 and 3 at 2.91 Å) and 3 La at 2.91 Å", "Ni3": "2 B at 2.04 Å (91° apart), 6 Ni (2 at 2.50 and 4 at 2.52 Å) and 4 La (2 at 2.90 and 2 at 3.30 Å) [1 more Ni at 2.86 Å]", "B": "6 Ni at 2.04 Å and 3 La at 2.91 Å [BNi₆La₃ tricapped trigonal prism]"}, "lowest_mixture_of_other_formulas": [{"formula": "LaNi4B", "space_group": "Imma", "share_of_atoms": 0.667, "formation_energy_eV_per_atom": -0.383, "structure_is_by_analogy": true}, {"formula": "LaNi5", "space_group": "P6/mmm", "share_of_atoms": 0.333, "formation_energy_eV_per_atom": -0.235}], "energy_above_that_mixture_meV_per_atom": 5}, "structure": {"cell": {"a": 5.039, "c": 10.859}, "sites": [["La", "1a", 0, 0, 0], ["La", "2e", 0, 0, 0.3277], ["Ni", "3g", 0.5, 0, 0.5], ["Ni", "4h", "1/3", "2/3", 0.3192], ["Ni", "6i", 0.5, 0, 0.1319], ["B", "2c", "1/3", "2/3", 0]], "relaxed_in": "r²SCAN", "before_relaxation": {"source": "a calculated one from the Materials Project", "space_group": "P6/mmm", "cell": {"a": 5.066, "c": 11.108}, "sites": [["La", "1a", 0, 0, 0], ["La", "2e", 0, 0, 0.3287], ["Ni", "3g", 0.5, 0, 0.5], ["Ni", "4h", "1/3", "2/3", 0.3166], ["Ni", "6i", 0.5, 0, 0.1321], ["B", "2c", "1/3", "2/3", 0]]}}, "notes_on_the_results": {"notes": ["The relaxed crystal is itself among the listed phases, one from the Materials Project, and the Materials Project or the COD lists a sample in its space group.", "The magnetic order is undecided, since the lowest states are too close to rank with confidence. DFT often gives a metal weak moments that the real one lacks, so this one's may not be real."]}, "run_times": {"relaxation_and_ground_state": ["r²SCAN single point, 2 runs (18 atoms): 16 s (256 k-points, light settings) and 19 s (75 k-points, spin-polarised) on 4 vCPUs (AMD EPYC).", "r²SCAN single point, 14 runs (spin-polarised): from 12 s (18 atoms, 256 k-points, light settings) to 38 s (36 atoms, 300 k-points) on 16 vCPUs (AMD EPYC), summing to 4.9 min.", "r²SCAN relaxation (18 atoms, 256 k-points, spin-polarised, 4 steps): 23 s on 16 vCPUs (AMD EPYC).", "r²SCAN single point, 11 runs (spin-polarised, light settings): from 49 s to 8.1 min (both of those: 18 atoms, 256 k-points) on 16 vCPUs (AMD EPYC), summing to 23 min.", "r²SCAN single point with band energies (36 atoms, 300 k-points, bands at 66 k-points, spin-polarised): 78 s on 16 vCPUs (AMD EPYC).", "Together these used 8.1 vCPU-hours."]}}